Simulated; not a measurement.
{"formula": "ThPo2", "space_group": "P-3m1", "property": "refractive index and optical absorption", "method": {"name": "r²SCAN+rVV10 by independent particles, moved to HSE06's gap, without excitons, local fields, phonons or spin–orbit coupling", "program": "dft", "known_error": "In our tests on 54 crystals with direct gaps over 1.2 eV, it missed the refractive index measured below the gap by 3% on average, while Abbe numbers were about a quarter too high, and absorption near the edge was often only half the measured."}, "notes": ["Local fields would lower the index and the absorption most for light polarised perpendicular to its layers. In our tests on four layered semiconductors, that index less the one within the layers was 0.2 to 0.6 too high, so a large birefringence may be half the real one, and a small one many times too small or of the wrong sign. If p, d or f levels of Po form a band edge, spin–orbit coupling mixes them, which can brighten a weak or forbidden transition, though not one that parity forbids.", "The onsets share the error of HSE06's gap. We have no test against measurement on compounds of Po or At, and in our tests on 56 of Tl, Pb or Bi, HSE06 without spin–orbit coupling missed the measured gap by 0.5 eV on average, and was usually too wide.", "The remaining notes are on the crystal's structure and ground state.", "Nearly all the compounds of Po from which the hull is built are copies of like elements' compounds, so a missing competing phase is likelier than usual.", "Without spin–orbit coupling, the gap in r²SCAN+rVV10 of a compound of Pb, Bi or Po can be far wider than the real one, as it is in PbTe and Bi₂Te₃.", "With spin–orbit coupling a gap in r²SCAN+rVV10 is usually too narrow, so it needn't be nearer the real one than the gap without."], "caution": "Some of these results are doubtful; see the notes after them.", "values": {"refractive_index_at_long_wavelengths": 3.1, "electronic_permittivity": 9.63, "refractive_index_at_589_nm": 4.25, "refractive_index_at_589_nm_by_polarisation": {"across c": 4.66, "along c": 3.31}, "birefringence_at_long_wavelengths": 0.365, "birefringence_at_589_nm": 1.343, "abbe_number": null, "onset_of_direct_absorption_at_1_per_μm_eV": 1.86, "onset_above_band_gap_eV": 0.44, "onset_of_direct_absorption_at_10_per_μm_eV": 2.02, "direct_absorption_at_589_nm_per_μm": 15, "efficiency_of_an_ideal_solar_cell_0.5_μm_thick_by_direct_absorption_percent": 18.2}, "structure": {"cell": {"a": 4.548, "c": 7.044}, "sites": [["Th", "1a", 0, 0, 0], ["Po", "2d", "1/3", "2/3", 0.2659]], "relaxed_in": "r²SCAN+rVV10", "starting_structure": "a guess, made by putting other elements into another crystal's structure, with its cell estimated from like compounds, by learned potentials and a fit to DFT's volumes"}, "ground_state": {"method": "r²SCAN+rVV10", "program": "dft", "energy_above_hull_meV_per_atom": 53, "magnetic_order": "none"}, "notes_on_the_results": {"notes": ["Every transition is moved up by 0.21 eV, which makes the least direct gap 1.86 eV, as in HSE06. The band gap in HSE06 is 1.43 eV, and without phonons nothing is absorbed between the two.", "The transition across r²SCAN+rVV10's least direct gap, at L, is weak: its Kane energy 2|p|²/m is 0.88 eV, as a mean over polarisations (0.37 across c and 1.9 along c). The first transition at that point whose mean Kane energy is 1 eV or more lies 0.11 eV higher.", "The polarisations' onsets lie close together: their spread, from where one reaches 1 per μm to where all do, is 0.02 eV.", "Up to 9 eV, the mean ε₂, smoothed by 0.1 eV, has peaks of 15 at 2.5 eV and 12 at 5.5 eV.", "Light of 589 nm lies above the direct gap, so the index there is the real part of a complex one, which we haven't tested and which can change fast with the wavelength. The mean index doesn't rise from 656 nm to 486, where it is 4.13 and 3.26, so it has no Abbe number.", "Sunlight (AM1.5G) offers 31.8 mA/cm² above the band gap of 1.43 eV, of which a film 500 nm thick on a mirror, with no reflection at its front, absorbs 17.8 by direct transitions. With only the radiative loss of a perfect absorber with that gap, a film's efficiency would be 18.2%. With so indirect a gap a real film also absorbs with a phonon's help, as silicon does, and could be far more efficient.", "Spin–orbit coupling, which is left out, narrows the least direct gap by 0.72 eV, and may move the onsets by as much. A solar cell's efficiency could be far from this one.", "The remaining notes are on the crystal's structure and ground state.", "The crystal lies 53 meV per atom above another structure of this formula, one built by analogy with a form of UTe₂, in space group Immm."]}, "run_times": {"this_property": ["HSE06 single point with band energies (3 atoms, 144 k-points, bands at 2 k-points): 20 s on 16 vCPUs (AMD EPYC).", "r²SCAN+rVV10 single point with independent-particle optics, 2 runs (3 atoms, 144 k-points): 10 s (1 k-point for the optics, 20 empty bands) and 2.6 min (34 empty bands, k·p interpolation between the k-points) on 4 vCPUs (AMD EPYC).", "Together these used 16 vCPU-minutes."]}}